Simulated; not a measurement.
{"material": "amorphous Ge₃₉Te₃₇Se₂₄", "family": "selector and phase-change alloys", "design": {"base": "Ge", "second": "Se", "second_percent": 24, "third": "Te", "third_percent": 37, "fourth": null, "fourth_percent": 0}, "nominal_atomic_percent": {"Ge": 39.0, "Se": 24.0, "Te": 37.0}, "method": "One cell of this glass, which learned potentials quenched from the melt and DFT then relaxed. One cell's values scatter about the glass's. The melts were cooled under a load, which was chosen to bring six trial glasses near their measured densities. So fast a quench leaves more disorder than a real glass has, and the composition may really crystallise or unmix. VASP then calculated the cells in r²SCAN+rVV10 at one k-point, without spin. A cell counts as relaxed if no force is over 0.15 eV/Å. A learned potential proposes how the ions follow a strain or a field, and directions in which it slides are pinned. That can leave one cell's modulus a fifth too high. The moduli are Voigt's averages, an upper bound. Neighbours are counted within 0.4 Å of the sum of their covalent radii but not across four-membered rings, and their means are over the atoms. The mean bond length averages each kind of bond's median. The formation energy is from the elements' crystals and molecules, whose runs had their own cutoff and k-meshes, with no correction. The electrons' responses are plain r²SCAN's. The spectrum is of independent electrons on a finer mesh, with the empty bands raised by HSE06's shift. Tauc's line is fitted where α is 100,000 to 400,000 per cm. The index is at 1550 nm, from that spectrum alone. The index leaves out the defects' absorption, below the Tauc gap or under 0.25 eV in r²SCAN. A nearly gapless cell's index can be a fifth from the others'.", "check_against_measurements": {"summary": "Against measurements on chalcogenide films and glasses, this method's mean error, and its root-mean-square error in a change, were: density 3% low and 4% (32 cases, and 1 with no value); Young's modulus 14% low and 20% (32 cases); index 7% high and 11% (18 cases); dielectric constant κ 4% high and 24% (8 cases, and 2 with no value); Tauc gap 22% low and 29% (27 cases). Over amorphous materials of all sorts, they were 1% high and 2% for 50 bond lengths, and 1% high and 13% for 53 coordination numbers. Between like materials the Tauc gap did no better than predicting no change. There were too few cases to judge dielectric constant κ. No formation energy or thermal conductivity was compared.", "properties": {"density": {"bar": "met", "least_change_taken_as_resolved": "10%"}, "Young's modulus": {"bar": "missed, with an error in a change of 20%, against a bar of 13% and 44% for predicting no change", "least_change_taken_as_resolved": "22%"}, "refractive index": {"bar": "missed, with an error in a change of 11%, against a bar of 3.5% and 22% for predicting no change", "least_change_taken_as_resolved": "13%"}, "mean bond length": {"bar": "missed, with an error in a change of 2.7% among films, against a bar of 2% and 22% for predicting no change", "least_change_taken_as_resolved": "4%"}, "mean coordination number": {"bar": "missed, with an error in a change of 13% (15% among films), against a bar of 10% and 69% for predicting no change", "least_change_taken_as_resolved": "17%"}}, "failed": {"Tauc gap, between like materials": "an error in a change of 29%, against a bar of 9% and 24% for predicting no change"}}, "atoms_in_the_cell": {"Ge": 39, "Se": 24, "Te": 37}, "density_g_per_cm3": 5.005, "youngs_modulus_gpa": 20.537, "mean_coordination": 2.78, "mean_bond_length_angstrom": 2.571, "formation_energy_ev_per_atom": -0.036, "bulk_modulus_gpa": 16.415, "shear_modulus_gpa": 7.951, "failures": [], "structure_from_the_learned_potential": {"cubic_cell_side_angstrom": 14.446, "positions_angstrom": {"Ge": [[9.95, 8.271, 0.424], [1.633, 7.867, 9.248], [11.712, 7.789, 4.436], [14.376, 9.258, 5.799], [4.61, 0.367, 1.207], [10.271, 14.145, 4.985], [6.582, 2.188, 9.256], [9.663, 8.848, 10.761], [5.371, 8.865, 8.018], [7.469, 11.934, 12.403], [6.605, 8.287, 3.602], [11.585, 0.344, 8.569], [0.777, 13.589, 0.213], [12.18, 11.468, 12.549], [0.046, 6.77, 12.834], [3.18, 9.176, 4.806], [5.032, 11.437, 2.924], [0.032, 3.981, 9.164], [8.843, 5.106, 9.667], [12.495, 5.409, 9.832], [0.577, 3.315, 13.033], [1.474, 1.258, 6.945], [7.858, 4.932, 1.156], [3.632, 8.529, 10.654], [3.965, 0.215, 9.62], [12.355, 11.523, 6.168], [1.565, 10.28, 13.907], [0.388, 5.097, 5.357], [2.081, 6.572, 1.347], [2.874, 1.727, 4.251], [7.022, 11.807, 9.621], [2.547, 3.404, 2.445], [9.502, 5.565, 2.945], [9.023, 1.982, 2.504], [7.532, 8.314, 1.144], [8.842, 12.081, 1.135], [6.765, 11.947, 5.829], [12.41, 0.033, 1.707], [6.639, 2.355, 12.803]], "Se": [[14.062, 11.248, 4.538], [4.149, 9.126, 2.509], [7.339, 10.641, 3.793], [6.256, 6.459, 0.285], [1.007, 2.501, 10.74], [4.073, 13.218, 11.441], [0.002, 1.166, 1.182], [9.725, 7.244, 8.942], [10.165, 11.809, 5.368], [6.867, 3.058, 2.169], [13.91, 2.483, 7.33], [9.71, 12.383, 13.241], [1.176, 0.2, 4.844], [8.405, 14.372, 3.554], [8.012, 1.377, 10.957], [3.243, 2.765, 6.38], [10.873, 7.996, 12.636], [12.172, 9.149, 6.801], [10.01, 1.11, 6.816], [13.174, 13.042, 7.75], [5.331, 7.106, 9.734], [7.504, 9.605, 11.233], [12.388, 0.276, 4.074], [1.927, 14.021, 8.561]], "Te": [[12.314, 5.653, 6.054], [5.138, 0.6, 3.761], [3.105, 12.675, 0.972], [10.383, 3.466, 4.14], [4.799, 7.366, 5.966], [0.255, 4.568, 2.069], [11.489, 6.403, 1.528], [11.246, 10.764, 9.799], [0.8, 7.502, 4.128], [0.894, 13.839, 12.024], [3.351, 2.381, 0.154], [7.671, 10.034, 7.526], [6.628, 10.637, 0.249], [13.917, 8.229, 10.662], [1.878, 5.574, 7.97], [0.526, 10.915, 11.461], [2.313, 5.502, 12.984], [4.221, 2.738, 10.251], [8.994, 7.218, 4.892], [10.678, 10.212, 1.937], [9.622, 12.973, 9.7], [12.57, 14.099, 11.952], [9.014, 3.978, 13.408], [7.374, 5.634, 11.769], [7.402, 4.138, 7.72], [13.221, 12.023, 0.9], [1.572, 9.944, 7.674], [4.082, 5.336, 3.006], [4.225, 10.845, 9.48], [4.094, 11.694, 5.537], [14.189, 8.436, 0.304], [10.77, 3.37, 9.965], [6.803, 0.013, 14.343], [5.965, 14.439, 7.9], [3.73, 8.835, 13.211], [12.762, 4.872, 12.518], [10.457, 1.21, 0.407]]}}, "structure_relaxed_by_dft": {"cubic_cell_side_angstrom": 14.636, "positions_angstrom": {"Ge": [[10.14, 8.552, 0.482], [1.59, 7.971, 9.451], [12.026, 8.088, 4.196], [14.594, 9.501, 5.942], [4.499, 0.286, 1.272], [10.445, 14.388, 5.268], [6.576, 2.229, 9.552], [9.76, 8.999, 10.946], [5.148, 8.842, 8.004], [8.09, 12.637, 11.896], [7.076, 8.433, 3.708], [12.306, 0.732, 8.635], [0.697, 13.83, 0.281], [12.441, 11.562, 12.814], [14.584, 6.886, 12.987], [3.61, 8.961, 4.609], [5.381, 11.376, 2.436], [14.583, 4.092, 9.309], [8.924, 5.211, 9.889], [12.617, 5.518, 10.043], [0.499, 3.317, 13.13], [1.478, 1.258, 7.069], [8.074, 4.912, 1.308], [3.607, 8.764, 10.792], [4.028, 0.138, 9.67], [12.514, 11.727, 6.334], [1.561, 10.441, 14.138], [0.793, 5.529, 4.96], [2.15, 6.562, 1.258], [2.848, 1.725, 4.35], [7.122, 11.636, 9.356], [2.498, 3.351, 2.487], [9.797, 5.628, 2.953], [9.165, 1.981, 2.811], [7.795, 8.422, 1.266], [8.772, 12.392, 1.081], [6.532, 11.88, 5.836], [12.422, 14.578, 1.776], [6.612, 2.398, 13.091]], "Se": [[14.229, 11.5, 4.69], [4.435, 9.056, 2.37], [7.518, 10.905, 3.767], [6.497, 6.504, 0.535], [0.784, 2.475, 10.845], [4.21, 13.141, 11.379], [14.388, 1.194, 1.2], [9.753, 7.369, 9.142], [10.303, 12.04, 5.59], [7.047, 3.079, 2.398], [14.099, 2.564, 7.372], [9.913, 12.406, 13.462], [1.223, 0.122, 5.012], [8.404, 0.155, 4.159], [8.07, 1.495, 11.255], [3.229, 2.77, 6.494], [10.841, 7.998, 12.844], [12.368, 9.316, 6.864], [10.395, 1.163, 7.136], [13.358, 13.164, 8.001], [5.316, 7.327, 9.956], [7.668, 10.074, 11.338], [12.47, 0.293, 4.147], [1.919, 14.207, 8.691]], "Te": [[12.855, 5.929, 5.653], [5.092, 0.58, 3.807], [2.927, 12.818, 1.229], [10.882, 3.547, 4.026], [4.643, 7.084, 6.104], [0.268, 4.712, 2.194], [11.702, 6.65, 1.514], [11.417, 10.811, 9.951], [1.091, 8.126, 3.979], [0.842, 14.055, 12.264], [3.222, 2.293, 0.208], [7.582, 9.835, 7.362], [6.807, 10.592, 0.152], [14.033, 8.372, 10.824], [1.848, 5.66, 8.245], [0.538, 11.082, 11.694], [2.219, 5.579, 13.104], [4.17, 2.585, 10.587], [9.422, 7.375, 4.891], [10.7, 10.602, 1.984], [9.715, 12.941, 9.7], [12.715, 14.195, 12.134], [9.086, 3.912, 13.686], [7.549, 5.63, 12.077], [7.306, 4.273, 8.062], [13.373, 12.173, 0.957], [1.597, 10.044, 7.845], [4.123, 5.284, 2.841], [4.242, 11.071, 9.507], [3.873, 11.432, 5.397], [14.381, 8.563, 0.291], [10.873, 3.488, 9.999], [6.502, 14.558, 14.319], [6.078, 0.158, 8.004], [3.715, 9.037, 13.338], [12.879, 4.924, 12.687], [10.236, 0.844, 0.649]]}}, "run_times": ["melt and quench on a learned NEP in LAMMPS, and an anneal on PET-MAD-S 1.6, 6 runs (100 atoms): 1,294 to 1,325 s each on 4 vCPUs (AMD EPYC).", "r²SCAN+rVV10 relaxation in VASP, 6 runs (100 atoms): 561 to 1,905 s each on 16 vCPUs (AMD EPYC, Intel Xeon).", "r²SCAN response to a field in VASP, 4 runs (100 atoms): 2,480 to 3,074 s each on 16 vCPUs (AMD EPYC).", "r²SCAN+rVV10 force constants in VASP, 4 runs (100 atoms): 388 to 920 s each on 16 vCPUs (AMD EPYC, Intel Xeon).", "r²SCAN+rVV10 elastic constants in VASP, 6 runs (100 atoms): 631 to 1,219 s each on 16 vCPUs (AMD EPYC, Intel Xeon).", "HSE06 levels in VASP, 4 runs (100 atoms): 217 to 705 s each on 16 vCPUs (AMD EPYC).", "r²SCAN optical spectrum in VASP, 4 runs (100 atoms): 627 to 750 s each on 16 vCPUs (AMD EPYC, Intel Xeon)."]}